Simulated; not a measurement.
{"formula": "Sr2RhP", "space_group": "R3m", "property": "Bader charges", "method": {"name": "r²SCAN+rVV10, with Bader's analysis of the density", "program": "our DFT code", "known_error": "In our tests on over 100 crystals, our DFT code's and VASP's mean charges of an element differed by 0.01 e in the median, and by about 0.3 e at most, in perchlorates, where our DFT code's match a calculation with all the electrons."}, "notes": ["Sites are numbered by element in the order of the structure's list, and are given only where an element's atoms differ by 0.05 e or more.", "A Bader charge is not an oxidation state: in a salt it's usually smaller, and in an alloy it also counts how the atoms share the space.", "Our own script averages the atoms' charges, and gives any maximum of the density on a bond between two like atoms of a non-metal or metalloid to those atoms.", "Electrons between the atoms, as in an electride, count as an atom's unless the density has a maximum there."], "values": {"mean_charges_e": {"Sr": 0.95, "Rh": -0.88, "P": -1.02}, "charges_of_unlike_sites_e": {"Sr1": 0.93, "Sr2": 0.98}, "mean_basin_volumes_Å3": {"Sr": 35.1, "Rh": 25.9, "P": 24.5}}, "structure": {"cell": {"a": 4.15, "c": 24.259}, "sites": [["Sr", "3a", 0, 0, 0], ["Sr", "3a", 0, 0, 0.1658], ["Rh", "3a", 0, 0, 0.4161], ["P", "3a", 0, 0, 0.7498]], "relaxed_in": "r²SCAN+rVV10", "starting_structure": "a calculated one from the Alexandria database"}, "ground_state": {"method": "r²SCAN+rVV10", "program": "our DFT code", "energy_above_hull_meV_per_atom": 72, "magnetic_order": "none"}, "run_times": {"this_property": ["Our DFT code, r²SCAN+rVV10 single point with Bader charges (4 atoms, 2,048 k-points): 31 s on 4 vCPUs (AMD EPYC)."]}}